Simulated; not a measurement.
{"formula": "HfPt6Cu5", "space_group": "Cmmm", "property": "relaxed structure and formation energy", "method": {"name": "r²SCAN", "program": "our DFT code", "known_error": "On alloys and other crystals with few anions or none in our tests, it missed measured formation enthalpies by 0.05 eV per atom and volumes by 1.5% on average. Its competing phases and elements may have used any of our builds. Put on one zero, their energies agreed within 0.13 meV per atom in nine of ten, but about one magnetic run in fifty ended in another state."}, "notes": ["A learned potential took the relaxation's first steps, and DFT finished it. No distortion of lower symmetry was looked for, except any that an order of spins or orbitals brings, so the crystal may be unstable against one.", "The values with spin–orbit coupling rest on a further run, with no atom moved. All the others leave it out. In our tests on six compounds, our DFT code and VASP differed by 0.01 eV per atom on average in the coupling's effect on the formation energy.", "The hull is built from a list of measured and predicted phases of these elements, in the same method. Most of those were relaxed by a learned potential and then loosely by DFT, which in a few left the potential's cell as it was.", "In our tests the cohesive energies of 22 transition metals missed by 0.4 eV per atom on average, and a compound carries its elements' errors in proportion.", "The states at the Fermi level are averaged over about 0.1 eV.", "A label such as Pt1 counts that element's sites, in the structure's order.", "The formation energy is relative to hcp Hf, fcc Pt and fcc Cu.", "Our list of phases has no other structure of this formula, so none was compared."], "values": {"formation_energy_eV_per_atom": -0.466, "energy_above_hull_meV_per_atom": 32, "cohesive_energy_eV_per_atom": 5.46, "band_gap_eV": 0.0, "states_at_fermi_level_per_eV_per_atom": 0.35, "unenhanced_sommerfeld_coefficient_mJ_per_K2_per_mol_of_atoms": 0.83, "density_g_per_cm3": 16.31, "volume_Å3_per_atom": 14.14, "magnetic_order": "none", "formation_energy_with_spin_orbit_eV_per_atom": -0.446, "band_gap_with_spin_orbit_eV": 0.0, "states_at_fermi_level_with_spin_orbit_per_eV_per_atom": 0.38, "dimensions_of_bonding": 3, "is_polar": false, "nearest_neighbours_Å": {"Pt–Cu": 2.63, "Hf–Pt": 2.71}, "neighbours": {"Hf": "8 Pt (4 at 2.71 and 4 at 2.73 Å) and 4 Cu at 2.84 Å [cuboctahedron]", "Pt1": "6 Cu (2 at 2.63, 2 at 2.67 and 2 at 2.76 Å), 2 Hf at 2.71 Å and 4 Pt at 2.80 Å [cuboctahedron]", "Pt2": "7 Cu at 2.64 to 2.72 Å, 1 Hf at 2.73 Å and 4 Pt (2 at 2.75 and 2 at 2.80 Å) [cuboctahedron]", "Cu1": "8 Pt (4 at 2.66 and 4 at 2.67 Å) and 4 Cu at 2.75 Å [cuboctahedron]", "Cu2": "8 Pt (2 at 2.64, 4 at 2.72 and 2 at 2.76 Å), 2 Cu at 2.67 Å and 2 Hf at 2.84 Å [cuboctahedron]", "Cu3": "8 Pt (2 at 2.63, 4 at 2.65 and 2 at 2.67 Å) and 4 Cu (2 at 2.75 and 2 at 2.85 Å) [cuboctahedron]"}, "shortest_distances_of_other_pairs_Å": {"Hf–Hf": 3.94}, "lowest_mixture_of_other_formulas": [{"formula": "PtCu", "space_group": "R-3m", "share_of_atoms": 0.333, "formation_energy_eV_per_atom": -0.184, "structure_is_from": "the Materials Project"}, {"formula": "PtCu3", "space_group": "P4/mmm", "share_of_atoms": 0.333, "formation_energy_eV_per_atom": -0.16, "structure_is_by_analogy": true}, {"formula": "HfPt3", "space_group": "P6_3/mmc", "share_of_atoms": 0.333, "formation_energy_eV_per_atom": -1.15, "structure_is_from": "the Materials Project"}], "energy_above_that_mixture_meV_per_atom": 32}, "structure": {"cell": {"a": 3.941, "b": 11.783, "c": 7.308}, "sites": [["Hf", "2a", 0, 0, 0], ["Pt", "4l", 0, 0.5, 0.2536], ["Pt", "8n", 0, 0.1687, 0.2571], ["Cu", "2d", 0, 0, 0.5], ["Cu", "4i", 0, 0.3263, 0], ["Cu", "4j", 0, 0.3376, 0.5]], "relaxed_in": "r²SCAN", "before_relaxation": {"source": "a calculated one from the Alexandria database", "space_group": "Cmmm", "cell": {"a": 3.983, "b": 11.867, "c": 7.387}, "sites": [["Hf", "2a", 0, 0, 0], ["Pt", "4l", 0, 0.5, 0.2519], ["Pt", "8n", 0, 0.1685, 0.2568], ["Cu", "2d", 0, 0, 0.5], ["Cu", "4i", 0, 0.3268, 0], ["Cu", "4j", 0, 0.3375, 0.5]]}}, "notes_on_the_results": {"notes": ["No lower state came from starting with parallel spins."]}, "run_times": {"relaxation_and_ground_state": ["The learned potential PET-MAD, first guess at the structure, which DFT may not use (12 atoms): 11 s on 4 vCPUs (AMD EPYC).", "Our DFT code, r²SCAN single point, 4 runs (12 atoms): from 9 s (48 k-points, spin-polarised) to 20 s (225 k-points, spin-polarised, light settings) on 4 vCPUs (AMD EPYC), summing to 57 s.", "Our DFT code, r²SCAN single point (12 atoms, 540 k-points): 17 s on 16 vCPUs (Intel Xeon).", "Our DFT code, r²SCAN relaxation, 2 runs (12 atoms): 11 s (240 k-points, 6 steps) and 14 s (540 k-points, 4 steps) on 16 vCPUs (AMD EPYC).", "Our DFT code, r²SCAN single point with band energies (12 atoms, 300 k-points, bands at 204 k-points): 27 s on 16 vCPUs (Intel Xeon).", "Our DFT code, r²SCAN single point with density of states (12 atoms, 108 k-points, 864-point k-mesh for the density of states): 23 s on 16 vCPUs (Intel Xeon).", "Our DFT code, r²SCAN+SOC single point with density of states (12 atoms, 108 k-points, 864-point k-mesh for the density of states): 27 s on 16 vCPUs (AMD EPYC).", "Together these used 36 vCPU-minutes."]}}